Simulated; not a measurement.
{"formula": "LiTlZnTe2", "space_group": "C2/m", "property": "Bader charges", "method": {"name": "r²SCAN+rVV10, with Bader's analysis of the density", "program": "our DFT code", "known_error": "In our tests on over 100 crystals, our DFT code's and VASP's mean charges of an element differed by 0.01 e in the median, and by about 0.3 e at most, in perchlorates, where our DFT code's match a calculation with all the electrons."}, "notes": ["Sites are numbered by element in the order of the structure's list, and are given only where an element's atoms differ by 0.05 e or more.", "A Bader charge is not an oxidation state: in a salt it's usually smaller, and in an alloy it also counts how the atoms share the space.", "Our own script averages the atoms' charges, and gives any maximum of the density on a bond between two like atoms of a non-metal or metalloid to those atoms.", "The values leave out spin–orbit coupling.", "The remaining notes are on the crystal's structure and ground state.", "The gap in r²SCAN+rVV10 is typically 20 to 30% too narrow, by our tests.", "With spin–orbit coupling a gap in r²SCAN+rVV10 is usually too narrow, so it needn't be nearer the real one than the gap without."], "values": {"mean_charges_e": {"Li": 0.87, "Tl": 0.51, "Zn": 0.56, "Te": -0.97}, "charges_of_unlike_sites_e": {"Te1": -0.86, "Te2": -1.08}, "mean_basin_volumes_Å3": {"Li": 3.8, "Tl": 32.7, "Zn": 17.0, "Te": 43.8}}, "structure": {"cell": {"a": 14.13, "b": 4.438, "c": 11.156, "beta": 126.27}, "sites": [["Li", "4i", 0.1384, 0, 0.4222], ["Tl", "4i", 0.3326, 0, 0.8671], ["Zn", "4i", 0.4556, 0, 0.3111], ["Te", "4i", 0.0794, 0, 0.845], ["Te", "4i", 0.3301, 0, 0.4176]], "relaxed_in": "r²SCAN+rVV10", "starting_structure": "a calculated one from the Alexandria database"}, "ground_state": {"method": "r²SCAN+rVV10", "program": "our DFT code", "energy_above_hull_meV_per_atom": 42, "magnetic_order": "none"}, "run_times": {"this_property": ["Our DFT code, r²SCAN+rVV10 single point with Bader charges (10 atoms, 180 k-points): 17 s on 16 vCPUs (Intel Xeon)."]}}